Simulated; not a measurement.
{"formula": "CaLaIrCu", "space_group": "Amm2", "property": "plasma frequency and Fermi velocity", "method": {"name": "r²SCAN", "program": "The DFT code and BoltzTraP2 26.3.1", "known_error": "In our tests on 28 metals, its plasma frequencies missed the measured ones by 13% in the median and were mostly too high, most of all in the magnets Fe and FeSn, at 1.7 and 2.6 times the measured."}, "notes": ["BoltzTraP2 interpolated the bands from 352 irreducible k-points. The sums over the Fermi surface are at 300 K, without spin–orbit coupling. The plasma frequency is Drude's, unscreened. All electrons are taken to have one mean free path λ, which isn't calculated. Correlations that make electrons heavier are left out."], "values": {"plasma_frequency_eV": 3.54, "rms_fermi_velocity_1e5_m_per_s": 4.59, "resistivity_times_mean_free_path_1e-16_ohm_m2": 19.1, "lowest_plasma_frequency_eV": 2.51, "highest_plasma_frequency_eV": 4.68, "resistivity_times_mean_free_path_along_best_axis_1e-16_ohm_m2": 12.0, "resistivity_times_mean_free_path_along_worst_axis_1e-16_ohm_m2": 33.0}, "structure": {"cell": {"a": 4.623, "b": 4.145, "c": 9.944}, "sites": [["Ca", "2a", 0, 0, 0], ["La", "2b", 0.5, 0, 0.2843], ["Ir", "2b", 0.5, 0, 0.5861], ["Cu", "2a", 0, 0, 0.6976]], "relaxed_in": "r²SCAN", "starting_structure": "a calculated one from the Alexandria database"}, "ground_state": {"method": "r²SCAN", "program": "dft", "energy_above_hull_meV_per_atom": 54, "magnetic_order": "none"}, "notes_on_the_results": {"notes": ["The plasma frequency is 4.68 eV along a, 3.06 along b and 2.51 along c, with a root mean square of 3.54. On their own k-mesh, these sums have 0.54 states per eV and atom at the Fermi level.", "The resistivity times λ is 12.0 × 10⁻¹⁶ Ω m² along a, 23.2 along b and 33.0 along c, with a harmonic mean of 19.1.", "The remaining notes are on the crystal's structure and ground state.", "Another structure of this formula, one from OQMD in space group Amm2 too but with its atoms arranged differently, lies 50 meV per atom below the crystal."]}, "run_times": {"this_property": ["r²SCAN single point with band energies, 3 runs (4 atoms, 480 k-points): from 19 s (bands at 352 k-points) to 26 s (bands at 144 k-points) on 4 vCPUs (Intel Xeon), summing to 68 s.", "BoltzTraP2, band interpolation and Boltzmann transport, 2 runs (4 atoms, 3 bands): 2 s (144 irreducible k-points) and 3 s (352 irreducible k-points) on 4 vCPUs (AMD EPYC).", "Together these used 4.9 vCPU-minutes."]}}